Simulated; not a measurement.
{"formula": "RhGeSb", "space_group": "P2_1/c", "property": "band gap", "method": {"name": "HSE06, without phonons or spin–orbit coupling, but for the values that name the coupling", "program": "dft", "known_error": "In our tests HSE06 closed several narrow gaps, of up to 0.3 eV, and an optical one of 0.75 eV. A zero can also be false where the real crystal has a lower symmetry."}, "structure": {"cell": {"a": 6.448, "b": 6.356, "c": 6.401, "beta": 114.35}, "sites": [["Rh", "4e", 0.2159, -0.002, 0.2001], ["Ge", "4e", 0.1439, 0.6527, 0.3241], ["Sb", "4e", 0.3555, 0.1185, 0.6374]], "relaxed_in": "r²SCAN", "starting_structure": "a calculated one from the Alexandria database"}, "values": {"band_gap_eV": 0.0, "band_gap_with_spin_orbit_eV": 0.0}, "ground_state": {"method": "r²SCAN", "program": "dft", "energy_above_hull_meV_per_atom": 89, "band_gap_eV": 0.0, "band_gap_with_spin_orbit_eV": 0.0, "magnetic_order": "none"}, "notes_on_the_results": {"notes": ["When HSE06 is made self-consistent with spin–orbit coupling, there is still no gap."]}, "run_times": {"this_property": ["HSE06 single point with band energies (12 atoms, 72 k-points, bands at 8 k-points): 33 s on 16 vCPUs (AMD EPYC).", "r²SCAN+SOC single point with band energies (12 atoms, 120 k-points, with a search for the band edges over many further k-points): 23 s on 16 vCPUs (AMD EPYC).", "HSE06+SOC single point with band energies (12 atoms, 72 k-points, bands at 2 k-points): 8.2 min on 32 vCPUs (Intel Xeon).", "Together these used 4.6 vCPU-hours."]}}